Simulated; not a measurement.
{"formula": "TaZnGa2", "space_group": "P4/mmm", "property": "orbital make-up of the electronic states", "method": {"name": "r²SCAN, with Löwdin's projections of the states", "program": "our DFT code", "known_error": "In our tests on 61 crystals, our DFT code and VASP agreed within 0.05 eV on a centre and 1 point on a share nine times in ten, but another choice of orbitals often changes a share by 10 to 60% of itself, and typically moves a centre by 0.1 eV, or by 0.3 for an early metal's d and 0.7 for a metal's p."}, "notes": ["Our DFT code projects the states on free atoms' orbitals, made orthogonal by Löwdin's method, and our own script averages over energy, so counts and shares are approximate.", "A shell's centre is the mean energy of the middle 80% of its filled states, over all its element's atoms, and its marks are the means around their 10% and 90% points. Its count includes its share of the bonds, so a formally empty shell has one too.", "In our tests against measurement (in arXiv:1505.05245 and arXiv:2007.11150), r²SCAN put the d states of Zn and Cd 1.6 to 3.2 eV too high.", "Energies are from the Fermi level, and states are counted down to −17 eV. A shell may have gaps between its marks, so its centre is a mean and needn't be a level. Weight in a distant band can pull a mark far out, and the centre too.", "Densities of states are of both spins, and are converged to about 5%, except beside narrow peaks and in dips. Those at the Fermi level are averaged over about 0.1 eV, so beside a steep edge they take in its tail.", "The rest of the states lies in shells that aren't named, such as most elements' outer s, or in no orbital, as between the atoms. Most metals' empty p shells aren't projected on, so their neighbours' counts and shares take in part of that weight.", "These states are calculated without spin–orbit coupling, which would split Ta 5d."], "values": {"filled_shells": {"Ta 5d": {"electrons_per_atom": 4.5, "centre_eV": -3.18, "lower_mark_eV": -7.2, "upper_mark_eV": -0.7}, "Zn 3d": {"electrons_per_atom": 9.9, "centre_eV": -8.36, "lower_mark_eV": -8.7, "upper_mark_eV": -7.8}, "Ga 4s": {"electrons_per_atom": 1.1, "centre_eV": -7.85, "lower_mark_eV": -11.1, "upper_mark_eV": -3.5}, "Ga 4p": {"electrons_per_atom": 2.4, "centre_eV": -4.88, "lower_mark_eV": -9.5, "upper_mark_eV": -1.7}}, "states_at_the_fermi_level_per_eV_per_atom": 0.42, "mean_states_per_eV_per_atom_in_ranges_from_the_fermi_level": {"−1.5 to 0 eV": 0.25, "−0.3 to 0 eV": 0.39, "0 to 0.3 eV": 0.53, "0 to 1.5 eV": 0.68}, "shares_at_the_fermi_level_percent": {"Ta 5d": 52, "Ga 4p": 25, "Ga 4s": 9, "Zn 3d": 1, "the rest": 13}, "states_at_the_fermi_level_per_eV_per_atom_of_its_element": {"Ta 5d": 0.88, "Zn 3d": 0.018, "Ga 4s": 0.078, "Ga 4p": 0.21}}, "structure": {"cell": {"a": 3.981, "c": 3.859}, "sites": [["Ta", "1a", 0, 0, 0], ["Zn", "1c", 0.5, 0.5, 0], ["Ga", "2e", 0, 0.5, 0.5]], "relaxed_in": "r²SCAN", "starting_structure": "a calculated one from the Alexandria database"}, "ground_state": {"method": "r²SCAN", "program": "our DFT code", "energy_above_hull_meV_per_atom": 116, "magnetic_order": "none"}, "notes_on_the_results": {"notes": ["Within 1.5 eV of the Fermi level the density of states, per eV and atom and averaged over about 0.1 eV, is highest (0.90) at +1.20 eV. Within 1.5 eV of the Fermi level it is lowest (0.17) at −0.65 eV."]}, "run_times": {"this_property": ["Our DFT code, r²SCAN single point with density of states (4 atoms, 9×9×9 k-mesh, 17×17×17 k-mesh for the density of states): 27 s on 4 vCPUs (Intel Xeon)."]}}